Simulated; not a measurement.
{"formula": "CsAuThSe3", "space_group": "Cmcm", "property": "refractive index and optical absorption", "method": {"name": "r²SCAN+rVV10 by independent particles, moved to HSE06's gap, without excitons, local fields, phonons or spin–orbit coupling", "program": "dft", "known_error": "In our tests on 54 crystals with direct gaps over 1.2 eV, it missed the refractive index measured below the gap by 3% on average, while Abbe numbers were about a quarter too high, and absorption near the edge was often only half the measured."}, "notes": ["If p, d or f levels of Au form a band edge, spin–orbit coupling mixes them, which can shrink the spread between polarisations.", "The onsets share the error of HSE06's gap. In our tests on 150 semiconductors to which it gave 1 to 4 eV, HSE06 missed the measured gap by 0.3 eV on average, and was up to about 1 eV too narrow in ionic ones.", "The remaining notes are on the crystal's structure and ground state.", "The gap in r²SCAN+rVV10 is typically 20 to 30% too narrow, by our tests."], "values": {"refractive_index_at_long_wavelengths": 2.53, "electronic_permittivity": 6.38, "refractive_index_at_589_nm": 2.75, "refractive_index_at_589_nm_by_polarisation": {"along a": 2.84, "along b": 2.55, "along c": 2.84}, "birefringence_at_long_wavelengths": 0.217, "birefringence_at_589_nm": 0.288, "abbe_number": null, "onset_of_direct_absorption_at_1_per_μm_eV": 2.69, "onset_above_band_gap_eV": 0.23, "onset_of_direct_absorption_at_10_per_μm_eV": 3.16, "direct_absorption_at_589_nm_per_μm": 0, "efficiency_of_an_ideal_solar_cell_0.5_μm_thick_by_direct_absorption_percent": 9.6}, "structure": {"cell": {"a": 4.277, "b": 15.745, "c": 10.93}, "sites": [["Cs", "4c", 0, 0.2533, 0.25], ["Au", "4c", 0, 0.5403, 0.25], ["Th", "4a", 0, 0, 0], ["Se", "4c", 0, 0.9356, 0.25], ["Se", "8f", 0, 0.3759, 0.546]], "relaxed_in": "r²SCAN+rVV10", "starting_structure": "a calculated one from the Open Quantum Materials Database"}, "ground_state": {"method": "r²SCAN+rVV10", "program": "dft", "energy_above_hull_meV_per_atom": 0, "magnetic_order": "none"}, "notes_on_the_results": {"notes": ["Every transition is moved up by 0.43 eV, which makes the least direct gap 2.50 eV, as in HSE06. The band gap in HSE06 is 2.46 eV, and without phonons nothing is absorbed between the two.", "The transition across r²SCAN+rVV10's least direct gap, at Γ, is allowed: its Kane energy 2|p|²/m is 1.28 eV, as a mean over polarisations (3.8 along a, 0.00 along b and 0.00 along c).", "Some polarisation reaches 1 per μm at 2.52 eV, and at 2.95 eV all of them do, a spread of 0.43 eV. By axis, it is first reached at 2.52 eV along a, 2.92 eV along b and 2.95 eV along c.", "Up to 9 eV, the mean ε₂, smoothed by 0.1 eV, has peaks of 11 at 4.0 eV, 7.4 at 4.8 eV and 7.1 at 7.6 eV.", "The mean index rises by 0.2462 from 656 to 486 nm, for an Abbe number of 7.1, which doesn't count, since the crystal absorbs at or near those wavelengths.", "Sunlight (AM1.5G) offers 6.7 mA/cm² above the band gap of 2.46 eV, of which a film 500 nm thick on a mirror, with no reflection at its front, absorbs 4.8. With only the radiative loss of a perfect absorber with that gap, a film's efficiency would be 9.6%."]}, "run_times": {"this_property": ["HSE06 single point with band energies (12 atoms, 48 k-points, bands at 2 k-points): 55 s on 16 vCPUs (Intel Xeon).", "r²SCAN+rVV10 single point with independent-particle optics (12 atoms, 81 k-points, 177 bands, k·p interpolation between the k-points): 2.8 min on 4 vCPUs (Intel Xeon).", "r²SCAN+rVV10 single point with independent-particle optics (12 atoms, 81 k-points, 1 k-point for the optics, 48 empty bands): 65 s on 4 vCPUs (Intel Xeon).", "Together these used 30 vCPU-minutes."]}}